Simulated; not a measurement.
{"formula": "Ti2VSi2", "space_group": "P4/mbm", "property": "Bader charges", "method": {"name": "r²SCAN, with Bader's analysis of the density", "program": "our DFT code", "known_error": "In our tests on over 100 crystals, our DFT code's and VASP's mean charges of an element differed by 0.01 e in the median, and by about 0.3 e at most, in perchlorates, where our DFT code's match a calculation with all the electrons."}, "notes": ["A Bader charge is not an oxidation state: in a salt it's usually smaller, and in an alloy it also counts how the atoms share the space.", "Our own script averages the atoms' charges, and gives any maximum of the density on a bond between two like atoms of a non-metal or metalloid to those atoms.", "Electrons between the atoms, as in an electride, count as an atom's unless the density has a maximum there."], "caution": "The crystal's structure or ground state is in some doubt; see the notes after the results.", "structure": {"cell": {"a": 6.452, "c": 3.476}, "sites": [["Ti", "4g", 0.1721, 0.6721, 0], ["V", "2b", 0, 0, 0.5], ["Si", "4h", 0.3706, 0.8706, 0.5]], "relaxed_in": "r²SCAN", "starting_structure": "a calculated one from the Alexandria database"}, "values": {"mean_charges_e": {"Ti": 1.23, "V": 0.55, "Si": -1.51}, "mean_basin_volumes_Å3": {"Ti": 10.5, "V": 13.5, "Si": 18.9}}, "ground_state": {"method": "r²SCAN", "program": "our DFT code", "energy_above_hull_meV_per_atom": 56, "magnetic_order": "antiferromagnetic", "kind_of_order_is_decided_in_this_method": false}, "notes_on_the_results": {"notes": ["The remaining notes are on the crystal's structure and ground state.", "The magnetic order is undecided, since the lowest states are too close to rank with confidence. Only some starts reach its moments, and DFT often gives such a metal moments that the real one lacks, so this one's may not be real."]}, "run_times": {"this_property": ["Our DFT code, r²SCAN single point with Bader charges (20 atoms, 320 k-points, spin-polarised): 1.9 min on 16 vCPUs (AMD EPYC)."]}}